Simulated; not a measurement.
{"formula": "V2Zn3", "space_group": "I4/mmm", "property": "magnetocrystalline anisotropy and orbital moments", "method": {"name": "r²SCAN with spin–orbit coupling, in the projected form, by second variation, summed by tetrahedra", "program": "dft", "known_error": "On 20 ferromagnetic metals in our tests, given their measured structures and orders, it had the measured easy direction for 16 and the anisotropy constant within a factor of two for 10, but another order can reverse its sign. r²SCAN has no unique form for spins that can tilt. On 60 random magnets with small cells, in the DFT code but with smearing, older PAW data and coarser k-meshes, the spin–orbit part in its multicollinear form, which we trust less, differed from the projected form's by a median of 21%, and had the other sign for 6. In the projected form, second variation came within 10% of self-consistent runs for 56 of the 58 of those that had both."}, "notes": ["In the calculated order, spins are opposed in all of the V–V pairs at 2.62 Å and in none at 3.71 Å. The real crystal's pattern can be another.", "The anisotropy is for 0 K, and includes the dipolar energy. We haven't tested the orbital moments against measurements.", "The remaining notes are on the crystal's structure and ground state.", "r²SCAN can give a metal moments that are too large, or that the real one lacks, and can choose the wrong order.", "r²SCAN's large moments on V made several metals' volumes over 5% too large in our tests."], "caution": "The crystal's structure or ground state is in some doubt; see the notes after the results.", "values": {"anisotropy_constant_MJ_per_m3": 0.0076, "anisotropy_energy_meV_per_magnetic_atom": 0.0016, "easy_axis": "c", "hard_axis": "[1 −1 0]", "direction_is_clear_of_the_k_point_error": true, "orbital_moments_μB": {"spins along c": {"V": -0.021}, "spins along [110]": {"V": -0.025}}}, "structure": {"cell": {"a": 2.62, "c": 20.166}, "sites": [["V", "4e", 0, 0, 0.3991], ["Zn", "2a", 0, 0, 0], ["Zn", "4e", 0, 0, 0.2005]], "relaxed_in": "r²SCAN", "starting_structure": "a calculated one from the Alexandria database"}, "ground_state": {"method": "r²SCAN", "program": "dft", "energy_above_hull_meV_per_atom": 0, "magnetic_order": "antiferromagnetic"}, "notes_on_the_results": {"notes": ["Spin–orbit coupling is added to the collinear state by second variation. In r²SCAN the spin moments within atomic spheres are V ±1.68 μB.", "The easiest direction is c. Spins along [110] cost 0.0016 meV per magnetic atom more, and along [1 −1 0], the hardest, 0.0344. The barrier between the first two is K = 0.0076 MJ/m³, to within about 0.0029 from the k-points and how they are summed. The order has less symmetry than the crystal, and this is for the domain whose spins are reversed by the shortest step along [1 −1 1] and kept by that along [111].", "In meV per magnetic atom, the energy along [110] less that along c is made of −0.0174 from spin–orbit coupling in second variation with smearing, −0.0006 from removing the smearing and +0.0197 from the dipolar fields between the atoms (without a sample's shape). Half the change in each element's spin–orbit energy is V +0.0035, Zn −0.0207. That splits what two elements cause together equally between them, and would add up to the first part if second order were exact.", "Orbital moments are means over a site's atoms, projected on orthogonalised (Löwdin) atomic orbitals, in second variation, and positive where parallel to the atom's spin.", "The dipolar part is summed over the spin density of the run without spin–orbit coupling. It leaves out each atom's field on itself, taking an atom to be all the points that lie nearest to it. With touching spheres as the atoms, it would be +0.0224 meV per magnetic atom, in place of +0.0197.", "In its projected form, r²SCAN sees the spin density only along the direction that is being tested, so a tilt of the spins away from that direction has no exchange field.", "The finest k-mesh has 2,240 points. The directions' energies are summed on it by tetrahedra, which have no smearing but converge more slowly with the k-mesh. The density, the spin and orbital moments and the elements' shares have a Gaussian smearing of 0.1 eV. The PAW data and the cutoff, of 429 eV, are the defaults of the DFT code.", "The remaining notes are on the crystal's structure and ground state.", "In its magnetic order, a distortion strains the crystal by up to 0.5%, which is averaged out in the structure that is given."]}, "run_times": {"this_property": ["r²SCAN single point (10 atoms, 280 k-points, spin-polarised): 27 s on 4 vCPUs (Intel Xeon).", "NumPy and SciPy, dipolar sum over the spin density: 5 s on 4 vCPUs (Intel Xeon).", "r²SCAN single point with force-theorem magnetic anisotropy, continued from the converged state (10 atoms, 280 k-points, 2,240-point k-mesh for the non-self-consistent bands, spin-polarised): 5.0 min on 4 vCPUs (Intel Xeon).", "Together these used 22 vCPU-minutes."]}}